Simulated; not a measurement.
{"formula": "CuSbS3", "space_group": "R-3", "property": "Seebeck coefficient against doping and temperature", "of": {"carriers": "holes"}, "method": {"name": "Boltzmann equation at a constant relaxation time, on HSE06's bands with spin–orbit coupling, as our own script fitted them to its levels and r²SCAN's", "program": "The DFT code and BoltzTraP2 26.3.1", "known_error": "In our tests on 16 doped crystals with gaps under 1 eV in r²SCAN, it missed 66 measured coefficients by 20 μV/K in the median, and nine in ten by under 70."}, "notes": ["BoltzTraP2 interpolated the bands from 506 k-points that symmetry leaves distinct, and misses further points near the edges by about 2 meV.", "Each mass is that of one parabolic band with as many holes and the same conductivity or Seebeck coefficient. Those are of the holes alone, and count the undoped crystal's own among them.", "While one sign of carrier conducts, the coefficient depends on how the relaxation time changes with energy, and not on its length. The second set of values has scattering in proportion to the density of states, which in doped crystals missed measurements by more, nearly always falling short, and sometimes had the wrong sign.", "The highest power factor is sought among the dopings of 10¹⁷ to 10²¹ per cm³ that give the coefficient the carriers' own sign, and leave the Fermi level within 0.5 eV of the gap.", "Doping only moves the Fermi level in the static crystal's bands, which is crude at 10²¹ per cm³. Phonon drag and polarons are left out, and whether the crystal can be so doped or so heated isn't calculated.", "The remaining notes are on the crystal's structure and ground state.", "r²SCAN+rVV10 puts Cu's and Ag's filled d levels too high, so such a compound's gap is typically 0.6 to 1.1 eV too narrow, and can close."], "caution": "Some of these results are doubtful; see the notes after them.", "structure": {"cell": {"a": 6.282, "c": 18.16}, "sites": [["Cu", "6c", 0, 0, 0.0752], ["Sb", "6c", 0, 0, 0.3345], ["S", "18f", 0.0033, 0.3522, 0.9168]], "relaxed_in": "r²SCAN+rVV10", "starting_structure": "a calculated one from the Alexandria database"}, "values": {"net_doping_per_cm3": [1e+18, 1e+19, 1e+20, 1e+21], "seebeck_coefficient_microvolt_per_K": {"300 K": [641, 443, 250, 76], "600 K": [713, 515, 318, 125], "900 K": [347, 545, 355, 160]}, "seebeck_coefficient_with_scattering_by_density_of_states_microvolt_per_K": {"300 K": [578, 383, 208, 72], "600 K": [645, 489, 295, 112], "900 K": [-419, 370, 330, 137]}, "seebeck_coefficient_by_axis_microvolt_per_K": {"a": {"300 K": [642, 444, 250, 76], "600 K": [713, 516, 318, 125], "900 K": [377, 546, 355, 159]}, "c": {"300 K": [600, 402, 208, 61], "600 K": [671, 485, 290, 122], "900 K": [-373, 466, 350, 174]}}, "conductivity_over_relaxation_time_1e18_per_ohm_m_s": {"300 K": [0.032, 0.32, 3.2, 33], "600 K": [0.032, 0.32, 3.2, 33], "900 K": [0.054, 0.32, 3.2, 32]}, "conductivity_over_relaxation_time_by_axis_1e18_per_ohm_m_s": {"a": {"300 K": [0.047, 0.47, 4.7, 49], "600 K": [0.048, 0.48, 4.8, 48], "900 K": [0.078, 0.48, 4.8, 47]}, "c": {"300 K": [0.0015, 0.015, 0.14, 0.89], "600 K": [0.0011, 0.011, 0.11, 0.91], "900 K": [0.0064, 0.011, 0.1, 0.94]}}, "undoped_seebeck_coefficient_microvolt_per_K": {"600 K": -348, "900 K": -144}, "undoped_seebeck_coefficient_with_scattering_by_density_of_states_microvolt_per_K": {"600 K": -678, "900 K": -439}, "undoped_seebeck_coefficient_by_axis_microvolt_per_K": {"a": {"600 K": -300, "900 K": -111}, "c": {"600 K": -730, "900 K": -506}}, "undoped_conductivity_over_relaxation_time_1e18_per_ohm_m_s": {"600 K": 0.0017, "900 K": 0.051}, "undoped_conductivity_over_relaxation_time_by_axis_1e18_per_ohm_m_s": {"a": {"600 K": 0.0023, "900 K": 0.071}, "c": {"600 K": 0.00059, "900 K": 0.013}}, "undoped_carriers_of_each_sign_per_cm3": {"600 K": 1.3e+16, "900 K": 5.2e+17}, "fermi_level_below_the_valence_band_top_eV": {"300 K": [-0.12, -0.06, 0.01, 0.13], "600 K": [-0.3, -0.18, -0.05, 0.12], "900 K": [-0.48, -0.31, -0.13, 0.09]}, "conductivity_mass_in_electron_masses": {"300 K": [0.88, 0.88, 0.88, 0.85], "600 K": [0.87, 0.87, 0.87, 0.86], "900 K": [0.88, 0.88, 0.88, 0.89]}, "seebeck_mass_in_electron_masses": {"300 K": [3.1, 3.1, 3.1, 2.6], "600 K": [2.8, 2.8, 2.7, 2.4], "900 K": [2.5, 2.5, 2.4, 2.2]}, "highest_power_factor_over_relaxation_time_1e10_W_per_m_K2_s": {"300 K": 26, "600 K": 54, "900 K": 81}, "doping_at_that_power_factor_per_cm3": {"300 K": 4e+20, "600 K": 6e+20, "900 K": 9e+20}, "seebeck_coefficient_at_that_power_factor_microvolt_per_K": {"300 K": 150, "600 K": 165, "900 K": 169}, "gap_of_these_bands_eV": 0.86}, "ground_state": {"method": "r²SCAN+rVV10", "program": "dft", "energy_above_hull_meV_per_atom": 38, "magnetic_order": "none"}, "notes_on_the_results": {"notes": ["The bands are r²SCAN's, corrected by a fit to HSE06's own levels at 35 k-points. Near the edges the fit misses a point that is left out of it by about 4 meV, on average.", "The bands have a gap of 0.86 eV, against a gap of 0.29 eV in r²SCAN with spin–orbit coupling.", "Within 0.3 eV of their top, the valence bands have maxima at the zone-boundary point k = (0, 0, 1.5) (one valley) and at the zone-boundary point k = (0, 0, 1.5) (one valley, 0.04 eV lower). Here k is in the reciprocal axes of the conventional cell. Valleys with a barrier of under 15 meV between them count as one.", "The undoped crystal's own electrons and holes change the coefficient by 10 μV/K or more up to 10¹⁸ per cm³ at 900 K, and the second set's often at heavier doping and lower temperature too. Those values hang on the gap, and on giving electrons and holes the same relaxation time.", "The undoped values hang on the gap, and the coefficient above all on the assumption that electrons and holes have the same relaxation time. At 600 K they hold only for a perfect crystal, since a real one's defects can outnumber so few carriers. At 300 K the gap is too wide for the sums to give them.", "The values without an axis are for grains of all orientations side by side. It can conduct under 5% as well along c as it does at best, so the coefficient there is of little use, and a few carriers of the other sign can set it."]}, "run_times": {"this_property": ["r²SCAN single point, 2 runs (10 atoms): 8 s (4×4×4 k-mesh) and 12 s (200 k-points) on 4 vCPUs (AMD EPYC).", "r²SCAN single point with band energies (10 atoms, 100 k-points, bands at 112 k-points): 9 s on 16 vCPUs (AMD EPYC).", "r²SCAN single point with band energies (10 atoms, 100 k-points, bands at 13 k-points): 15 s on 4 vCPUs (AMD EPYC).", "r²SCAN+SOC single point with band energies, 9 runs (10 atoms, 98 k-points): from 8 s (bands at 5 k-points) to 29 s (bands at 125 k-points) on 16 vCPUs (AMD EPYC), summing to 2.6 min.", "Gaussian-process model of a hybrid's correction to the bands, 3 runs: 2 to 3 s each on 4 vCPUs (AMD EPYC), summing to 7 s.", "HSE06+SOC single point with band energies, 2 runs (10 atoms, 25 k-points, light settings): 82 s (bands at 12 k-points) and 1.9 min (bands at 18 k-points) on 16 vCPUs.", "BoltzTraP2, band interpolation and Boltzmann transport (10 atoms, 8 bands, 506 irreducible k-points): 16 s on 4 vCPUs (AMD EPYC).", "BoltzTraP2, band interpolation and search for valleys (10 atoms, 8 bands, 506 irreducible k-points): 14 s on 4 vCPUs (AMD EPYC).", "Together these used 1.7 vCPU-hours."]}}